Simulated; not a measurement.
{"formula": "BaPt2Au4", "space_group": "I4/mmm", "property": "relaxed structure and formation energy", "method": {"name": "r²SCAN", "program": "our DFT code", "known_error": "On alloys and other crystals with few anions or none in our tests, it missed measured formation enthalpies by 0.05 eV per atom and volumes by 1.5% on average. Its competing phases and elements may have used any of our builds. Put on one zero, their energies agreed within 0.13 meV per atom in nine of ten, but about one magnetic run in fifty ended in another state."}, "notes": ["A learned potential took the relaxation's first steps, and DFT finished it. No distortion of lower symmetry was looked for, except any that an order of spins or orbitals brings, so the crystal may be unstable against one.", "The values with spin–orbit coupling rest on a further run, with no atom moved. All the others leave it out. In our tests on six compounds, our DFT code and VASP differed by 0.01 eV per atom on average in the coupling's effect on the formation energy.", "The hull is built from a list of measured and predicted phases of these elements, in the same method. Most of those were relaxed by a learned potential and then loosely by DFT, which in a few left the potential's cell as it was.", "In our tests the cohesive energies of 22 transition metals missed by 0.4 eV per atom on average, and a compound carries its elements' errors in proportion.", "The states at the Fermi level are averaged over about 0.1 eV.", "The formation energy is relative to bcc Ba, fcc Pt and fcc Au.", "Our list of phases has no other structure of this formula, so none was compared."], "values": {"formation_energy_eV_per_atom": -0.369, "energy_above_hull_meV_per_atom": 102, "cohesive_energy_eV_per_atom": 4.24, "band_gap_eV": 0.0, "states_at_fermi_level_per_eV_per_atom": 0.4, "unenhanced_sommerfeld_coefficient_mJ_per_K2_per_mol_of_atoms": 0.94, "density_g_per_cm3": 15.74, "volume_Å3_per_atom": 19.82, "magnetic_order": "none", "formation_energy_with_spin_orbit_eV_per_atom": -0.357, "band_gap_with_spin_orbit_eV": 0.0, "states_at_fermi_level_with_spin_orbit_per_eV_per_atom": 0.41, "dimensions_of_bonding": 3, "is_polar": false, "nearest_neighbours_Å": {"Pt–Pt": 2.77, "Au–Au": 2.78, "Ba–Au": 3.04}, "neighbours": {"Ba": "12 Au (4 at 3.04 and 8 at 3.40 Å)", "Pt": "2 Pt at 2.77 Å and 8 Au at 2.91 Å", "Au": "4 Au (2 at 2.78 and 2 at 2.97 Å), 4 Pt at 2.91 Å and 3 Ba (1 at 3.04 and 2 at 3.40 Å)"}, "shortest_distances_of_other_pairs_Å": {"Ba–Pt": 3.8}, "lowest_mixture_of_other_formulas": [{"formula": "Ba2Pt5Au5", "space_group": "Pmmm", "share_of_atoms": 0.686, "formation_energy_eV_per_atom": -0.563, "structure_is_from": "Alexandria"}, {"formula": "Ba2Au17", "space_group": "R-3m", "share_of_atoms": 0.181, "formation_energy_eV_per_atom": -0.313, "structure_is_from": "Alexandria"}, {"formula": "BaAu13", "space_group": "Fm-3c", "share_of_atoms": 0.133, "formation_energy_eV_per_atom": -0.215, "structure_is_by_analogy": true}], "energy_above_that_mixture_meV_per_atom": 102}, "structure": {"cell": {"a": 7.08, "c": 5.536}, "sites": [["Ba", "2a", 0, 0, 0], ["Pt", "4d", 0, 0.5, 0.25], ["Au", "8h", 0.3035, 0.3035, 0]], "relaxed_in": "r²SCAN", "before_relaxation": {"source": "a calculated one from the Alexandria database", "space_group": "I4/mmm", "cell": {"a": 7.169, "c": 5.581}, "sites": [["Ba", "2a", 0, 0, 0], ["Pt", "4d", 0, 0.5, 0.25], ["Au", "8h", 0.3035, 0.3035, 0]]}}, "notes_on_the_results": {"notes": ["No lower state came from starting with parallel spins."]}, "run_times": {"relaxation_and_ground_state": ["The learned potential PET-MAD, first guess at the structure, which DFT may not use (7 atoms): 13 s on 4 vCPUs (AMD EPYC).", "Our DFT code, r²SCAN single point, 5 runs (7 atoms): from 13 s (4×4×4 k-mesh, spin-polarised) to 27 s (9×9×9 k-mesh) on 4 vCPUs (Intel Xeon), summing to 95 s.", "Our DFT code, r²SCAN relaxation (7 atoms, 7×7×7 k-mesh, 5 steps): 10 s on 4 vCPUs (AMD EPYC).", "Our DFT code, r²SCAN single point with band energies (7 atoms, 7×7×7 k-mesh, bands at 150 k-points): 35 s on 4 vCPUs (Intel Xeon).", "Our DFT code, r²SCAN single point with density of states (7 atoms, 6×6×6 k-mesh, 12×12×12 k-mesh for the density of states): 30 s on 4 vCPUs (Intel Xeon).", "Our DFT code, r²SCAN+SOC single point with density of states (7 atoms, 6×6×6 k-mesh, 12×12×12 k-mesh for the density of states): 20 s on 16 vCPUs (Intel Xeon).", "Together these used 18 vCPU-minutes."]}}